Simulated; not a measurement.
{"formula": "Zr2Ni2GaSb", "space_group": "I-42d", "property": "effective masses", "method": {"name": "r²SCAN without spin–orbit coupling or phonons, as the bare bands' conductivity masses, averaged over each edge's carriers at 300 K", "program": "The DFT code and BoltzTraP2 26.3.1", "known_error": "We have no test on the edges of a gap that may lie between d levels, whose masses depend strongly on the functional."}, "notes": ["A carrier's mass is the harmonic mean over directions.", "The distance to the next band is the least at one k-point, among the states within 0.1 eV of the edge.", "Spin–orbit coupling splits a degenerate valence top, and can make the holes' density-of-states mass lighter.", "The remaining notes are on the crystal's structure and ground state.", "In an intermetallic compound, boride, carbide or silicide of a transition metal, the gap in r²SCAN can be too wide as well as too narrow."], "structure": {"cell": {"a": 6.005, "c": 11.986}, "sites": [["Zr", "8c", 0, 0, 0.2427], ["Ni", "8d", 0.2495, 0.25, 0.125], ["Ga", "4a", 0, 0, 0], ["Sb", "4b", 0, 0, 0.5]], "relaxed_in": "r²SCAN", "starting_structure": "a calculated one from the Open Quantum Materials Database"}, "values": {"electron_mass_mₑ": 0.69, "electron_masses_by_direction_mₑ": {"in the ab plane": 0.66, "along c": 0.76}, "electron_density_of_states_mass_mₑ": 1.4, "effective_density_of_conduction_states_at_300_K_per_cm3": 4.3e+19, "conduction_bottom_at": "Γ", "distance_to_the_next_conduction_band_eV": 0.0, "hole_mass_mₑ": 1.4, "hole_masses_by_direction_mₑ": {"in the ab plane": 1.3, "along c": 1.8}, "hole_density_of_states_mass_mₑ": 5.5, "effective_density_of_valence_states_at_300_K_per_cm3": 3.2e+20, "valence_top_at": "Γ", "distance_to_the_next_valence_band_eV": 0.0}, "ground_state": {"method": "r²SCAN", "program": "dft", "energy_above_hull_meV_per_atom": 0, "magnetic_order": "none"}, "notes_on_the_results": {"notes": ["Two bands meet at the valence top."]}, "run_times": {"this_property": ["r²SCAN single point with band energies, 2 runs (12 atoms, 5×5×5 k-mesh): 12 s (bands at 1 k-point) and 27 s (bands at 30 k-points) on 4 vCPUs (AMD EPYC).", "r²SCAN single point with band energies, 5 runs (12 atoms, 5×5×5 k-mesh): from 21 s (bands at 175 k-points) to 32 s (bands at 320 k-points) on 16 vCPUs (AMD EPYC), summing to 2.3 min.", "BoltzTraP2, band interpolation and Boltzmann transport (12 atoms, 9 bands, 677 irreducible k-points): 16 s on 4 vCPUs (Intel Xeon).", "Together these used 40 vCPU-minutes."]}}